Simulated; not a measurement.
{"formula": "Sr2Cu3Sn5", "space_group": "Ibam", "property": "Mössbauer parameters", "of": {"nucleus": "119Sn"}, "method": {"name": "r²SCAN", "program": "dft", "known_error": "In our tests its isomer shifts missed 27 measured ones by 0.12 mm/s on average, and its splittings were typically a quarter off, and too large for tin(II)."}, "notes": ["The parameters are for atoms at rest. Velocities are for the γ ray of 23.87 keV. The splitting has the sign of eQVzz, for the excited level's tabulated quadrupole moment Q of −132 mb (Stone, IAEA, INDC(NDS)-0833, 2021). A site's number counts its element's sites in the structure's order.", "The isomer shift is against CaSnO₃ or SnO₂, from the density at the nucleus by a straight line that is fitted to the measured shifts of 27 sites. How well it ranks similar crystals hasn't been tested.", "Spin–orbit coupling is left out, which can move the gradients at and beside Sn. In our tests it moved some heavy elements' by next to nothing, and Bi's in Bi₂Se₃ by over half.", "The remaining notes are on the crystal's structure and ground state.", "r²SCAN puts grey tin, the reference for Sn, about 0.1 eV per atom too far below white tin, the metal (against the real difference in Mehl et al., arXiv:2010.07168). So a metal's formation energy can be about 0.1 eV too high for each Sn atom, as our fit to measured intermetallics also finds, with a wide scatter. That changes its energy above the hull only where elemental Sn is a competing phase."], "values": {"sites": {"Sn1": {"isomer_shift_mm_per_s": 2.14, "quadrupole_splitting_mm_per_s": 1.44, "Vzz_1e21_V_per_m2": -17.4, "asymmetry": 0.12, "Vzz_axis": "along a"}, "Sn2": {"isomer_shift_mm_per_s": 2.15, "quadrupole_splitting_mm_per_s": 1.32, "Vzz_1e21_V_per_m2": -15.8, "asymmetry": 0.16, "Vzz_axis": "at 48° to its shortest bond (to Cu)"}, "Sn3": {"isomer_shift_mm_per_s": 1.96, "quadrupole_splitting_mm_per_s": 1.35, "Vzz_1e21_V_per_m2": -15.7, "asymmetry": 0.44, "Vzz_axis": "at 24° to its shortest bond (to Cu)"}}, "mean_isomer_shift_mm_per_s": 2.07}, "structure": {"cell": {"a": 11.2, "b": 12.987, "c": 6.521}, "sites": [["Sr", "8j", 0.2477, 0.3686, 0], ["Cu", "4a", 0, 0, 0.25], ["Cu", "8j", 0.1267, 0.6272, 0], ["Sn", "4b", 0.5, 0, 0.25], ["Sn", "8g", 0, 0.2505, 0.25], ["Sn", "8j", 0.1449, 0.1058, 0]], "relaxed_in": "r²SCAN", "starting_structure": "a calculated one from the Alexandria database"}, "ground_state": {"method": "r²SCAN", "program": "dft", "energy_above_hull_meV_per_atom": 29, "magnetic_order": "none"}, "notes_on_the_results": {"notes": ["By Löwdin's projections, Sn1's valence shell holds 1.50 s and 2.91 p electrons, of which the p orbital along the axis of Vzz holds 1.16 electrons, and the two across it 0.88 each on average; Sn2's valence shell holds 1.44 s and 2.78 p electrons, of which the p orbital along the axis of Vzz holds 1.09 electrons, and the two across it 0.84 each on average; Sn3's valence shell holds 1.41 s and 3.03 p electrons, of which the p orbital along the axis of Vzz holds 1.18 electrons, and the two across it 0.92 each on average. These counts move charge from anions to cations, so they compare only between sites with like neighbours, and to about 0.03 electron. In our tests such counts followed large changes of a gradient, but not always those of about 10%. In a few test crystals an s electron was worth about +3.6 mm/s of shift, and a p electron −0.4."]}, "run_times": {"this_property": ["r²SCAN single point with electric field gradients, 2 runs (20 atoms): 48 s (256 k-points) and 49 s (500 k-points) on 16 vCPUs (Intel Xeon).", "r²SCAN single point (20 atoms, 256 k-points): 61 s on 16 vCPUs (Intel Xeon).", "Together these used 42 vCPU-minutes."]}}